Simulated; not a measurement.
{"formula": "NbMnAs", "space_group": "Pnma", "property": "altermagnetism and spin splitting", "method": {"name": "r²SCAN", "program": "The DFT code and BoltzTraP2 26.3.1", "known_error": "Its classing of a given order agreed with a second analysis for all 137 antiferromagnets in our tests, and r²SCAN overstated the largest splitting by 40% in the one metal that we set against photoemission (Yang et al., arXiv:2405.12575)."}, "notes": ["The remaining notes are on the crystal's structure and ground state.", "r²SCAN can give a metal moments that are too large, or that the real one lacks, and can choose the wrong order."], "structure": {"cell": {"a": 6.418, "b": 3.609, "c": 7.787}, "sites": [["Nb", "4c", 0.0362, 0.25, 0.1629], ["Mn", "4c", 0.1409, 0.25, 0.562], ["As", "4c", 0.2648, 0.25, 0.8649]], "relaxed_in": "r²SCAN", "starting_structure": "a calculated one from the Alexandria database"}, "values": {"is_altermagnet": true, "largest_spin_moment_within_a_sphere_μB": 2.94, "wave_type": "d", "mean_splitting_in_the_top_1_eV_of_filled_states_eV": 0.076, "mean_splitting_in_the_bottom_1_eV_of_empty_states_eV": 0.071, "largest_splitting_in_those_filled_states_eV": 0.395, "largest_spin_polarisation_of_a_current_percent": 8, "is_clearly_below_other_sorts_of_order": null, "best_other_order_less_best_altermagnet_meV_per_magnetic_atom": 13}, "ground_state": {"method": "r²SCAN", "program": "dft", "energy_above_hull_meV_per_atom": 2, "magnetic_order": "antiferromagnetic"}, "notes_on_the_results": {"notes": ["In the calculated order, spins are parallel out to 3.61 Å, and opposed in all of the Mn–Mn pairs at 4.34 Å and in all at 4.51 Å. The real crystal's pattern can be another.", "It is an altermagnet, of d-wave type. No translation or inversion takes one spin's atoms to the other's, but a twofold screw rotation does. So the two spins' bands are split, with a sign that changes across two surfaces through Γ. Of the orders that were searched, the best that isn't an altermagnet lies 13 meV per Mn higher. An order that alternates from cell to cell is no altermagnet. For each of the 7 distinct ways to double the cell, the one that is most like this order was also run, with no atom moved from this order's own relaxed structure. The lowest of those, which alternates across the (101) planes, lies 25 meV per Mn higher. The energy that is given for the best other order counts the lowest of the doubled cells too.", "The splittings leave out spin–orbit coupling, and are between each band and the same band of the other spin at its k-point. A mean splitting is over a mesh of 1,009 k-points that is skewed to keep off the planes where symmetry allows no splitting. The largest splitting found in the top 1 eV of the filled states is 0.40 eV, between −0.63 and −0.23 eV from the Fermi level, at a point near k = (0.19, 0.2, 0.28). Bands are paired in order of energy, which understates a splitting where they cross. By BoltzTraP2, at 300 K and with one relaxation time for both spins, a current is polarised by up to 8%, one way along [1 0 1] and the other way along [1 0 −1]. Here k is in the reciprocal axes of the conventional cell."]}, "run_times": {"this_property": ["r²SCAN single point with band energies (12 atoms, 528 k-points, bands at 504 k-points, spin-polarised): 42 s on 16 vCPUs (AMD EPYC).", "BoltzTraP2, band interpolation and Boltzmann transport for one spin (12 atoms, 7 bands, 301 irreducible k-points): 3 s on 16 vCPUs (Intel Xeon).", "r²SCAN single point, 8 runs (spin-polarised): from 15 s (12 atoms, 288 k-points) to 44 s (24 atoms, 144 k-points) on 16 vCPUs (AMD EPYC), summing to 4.1 min.", "Together these used 77 vCPU-minutes."]}}